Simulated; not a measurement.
{"material": "Si₀.₇₈₁₂₅Ge₀.₂₁₈₇₅/Si on Si(110)", "family": "junctions of silicon, germanium and tin", "design": {"substrate": "Si", "face": "110", "first": "Si0.78125Ge0.21875", "second": "Si"}, "junction": "Si₀.₇₈₁₂₅Ge₀.₂₁₈₇₅/Si on Si(110)", "substrate": "Si", "face": "110", "method": "VASP. Each layer is strained to the substrate's lattice and relaxed in r²SCAN+rVV10. Its band edges are HSE06's, plus the shift that spin–orbit coupling gives the valence edge in r²SCAN. A superlattice of the two, relaxed in r²SCAN, lines them up. An alloy's conduction edge is the centre of its lowest unfolded valley. Its valence edge comes from the centre of its cell's three top levels, split again by the standard three-band formula, with its parents' calculated splitting under this strain and the cell's own strength of spin–orbit coupling.", "check_against_measurements": {"summary": "Against 19 measured junctions on (001), the barrier for holes missed by 0.10 eV on average, which passed narrowly. Most were measured by only one laboratory each, 17 have pure silicon as one side, and only three differ in tin, by up to 10%. The four barriers for electrons all join silicon to alloys with at most 35% germanium, so those in germanium-rich or tin alloys are unchecked, as are junctions of germanium with its tin alloys, the (110) face and the gaps.", "properties": {"barrier for holes": {"bar": "met", "least_change_taken_as_resolved": "0.2 eV"}, "barrier for electrons": {"bar": "missed, with only four measured junctions against the six needed, though those were 0.05 eV off on average", "least_change_taken_as_resolved": "0.2 eV"}}}, "limits": "The atoms are at rest and the interfaces abrupt. Each layer is taken as coherent and uniform, whether or not it could be grown so. This method's gaps are mostly too small, by up to about 0.3 eV in cubic III–V compounds, 0.5 in cubic II–VI ones and 0.9 in ZnO, so it can close a narrow gap that is really open. Against the centre of the top levels in cells of 256 atoms, in r²SCAN without spin–orbit coupling, an alloy's valence edge was mostly within 0.04 eV, but up to 0.12 too low in alloys of very unlike anions, whose highest, partly localised level lay up to 0.18 above it. The small cell also mixes the valleys, so the conduction edge can lie 0.3 eV above the cell's lowest level, and is then uncertain by about 0.1.", "definition": "A barrier is the step in energy that a carrier meets in passing from the first layer into the second, as the mean of the superlattice's two interfaces. For electrons it is the second layer's conduction edge less the first's, and for holes the first layer's valence edge less the second's.", "barriers_eV": {"HSE06": {"electrons": -0.056, "holes": 0.229}, "HSE06 with spin–orbit coupling": {"electrons": -0.056, "holes": 0.24}}, "alignment_as_calculated": "of type II, with electrons in the second layer and holes in the first, whose edges lie 0.88 eV apart, though its smaller barrier is near enough to zero for the method's error to change the type", "first_layer": {"material": "Si0.78125Ge0.21875", "cell": "one special quasirandom structure of 32 atoms", "unstrained_a_by_Vegards_law_A": 5.48, "mean_strain_in_plane_percent": -0.88, "strain_along_growth_axis_percent": 0.25, "mean_tensile_stress_in_plane_GPa": -1.7, "mean_bond_lengths_A": {"Ge–Ge": 2.42, "Si–Ge": 2.379, "Si–Si": 2.347}, "band_gap_eV": {"HSE06": 0.965, "HSE06 with spin–orbit coupling": 0.938}, "HSE06_valleys_above_conduction_edge_eV": {"Δ": [0.07, 0.07, 0.0], "X": [0.17, 0.18, 0.06], "L": [0.99, 0.99, 0.85, 0.86], "Γ": [2.09]}, "splitting_of_top_two_valence_bands_from_its_parents_under_this_strain_eV": 0.052, "small_cells_own_highest_level_above_the_valence_edge_eV": -0.008, "structure_before_relaxing": {"cell_A": [[7.682, 0.0, 0.0], [0.0, 10.864, 0.0], [0.0, 0.0, 7.791]], "symbols": ["Si", "Si", "Si", "Si", "Si", "Si", "Si", "Si", "Si", "Si", "Si", "Si", "Si", "Si", "Si", "Ge", "Si", "Si", "Ge", "Si", "Ge", "Si", "Si", "Si", "Si", "Si", "Ge", "Si", "Ge", "Ge", "Ge", "Si"], "positions_A": [[0.0, 0.0, 0.974], [0.0, 1.358, 2.922], [1.92, 2.716, 2.922], [1.92, 4.074, 0.974], [0.0, 0.0, 4.869], [0.0, 1.358, 6.817], [1.92, 2.716, 6.817], [1.92, 4.074, 4.869], [0.0, 5.432, 0.974], [0.0, 6.79, 2.922], [1.92, 8.148, 2.922], [1.92, 9.506, 0.974], [0.0, 5.432, 4.869], [0.0, 6.79, 6.817], [1.92, 8.148, 6.817], [1.92, 9.506, 4.869], [3.841, 0.0, 0.974], [3.841, 1.358, 2.922], [5.762, 2.716, 2.922], [5.762, 4.074, 0.974], [3.841, 0.0, 4.869], [3.841, 1.358, 6.817], [5.762, 2.716, 6.817], [5.762, 4.074, 4.869], [3.841, 5.432, 0.974], [3.841, 6.79, 2.922], [5.762, 8.148, 2.922], [5.762, 9.506, 0.974], [3.841, 5.432, 4.869], [3.841, 6.79, 6.817], [5.762, 8.148, 6.817], [5.762, 9.506, 4.869]]}, "structure_after_relaxing": {"cell_A": [[7.682, 0.0, 0.0], [0.0, 10.864, 0.0], [0.0, 0.0, 7.769]], "symbols": ["Si", "Si", "Si", "Si", "Si", "Si", "Si", "Si", "Si", "Si", "Si", "Si", "Si", "Si", "Si", "Ge", "Si", "Si", "Ge", "Si", "Ge", "Si", "Si", "Si", "Si", "Si", "Ge", "Si", "Ge", "Ge", "Ge", "Si"], "positions_A": [[0.009, 0.015, 0.972], [0.023, 1.339, 2.907], [1.909, 2.714, 2.908], [1.913, 4.059, 0.975], [-0.012, 0.033, 4.855], [0.0, 1.359, 6.805], [1.913, 2.72, 6.805], [1.894, 4.035, 4.854], [0.007, 5.426, 0.969], [0.019, 6.756, 2.906], [1.913, 8.129, 2.881], [1.912, 9.506, 0.971], [0.012, 5.43, 4.859], [0.025, 6.761, 6.806], [1.89, 8.151, 6.829], [1.891, 9.477, 4.855], [3.83, 0.01, 0.968], [3.817, 1.364, 2.887], [5.771, 2.721, 2.904], [5.77, 4.089, 0.951], [3.854, 0.03, 4.86], [3.839, 1.384, 6.826], [5.768, 2.726, 6.809], [5.789, 4.066, 4.876], [3.836, 5.406, 0.992], [3.822, 6.781, 2.886], [5.769, 8.154, 2.906], [5.768, 9.553, 0.975], [3.832, 5.411, 4.833], [3.818, 6.787, 6.827], [5.796, 8.176, 6.805], [5.788, 9.528, 4.851]]}}, "second_layer": {"material": "Si", "cell": "four atoms", "unstrained_a_by_Vegards_law_A": 5.432, "mean_strain_in_plane_percent": 0.0, "strain_along_growth_axis_percent": -0.0, "mean_tensile_stress_in_plane_GPa": 0.0, "mean_bond_lengths_A": {"Si–Si": 2.352}, "band_gap_eV": {"HSE06": 1.138, "HSE06 with spin–orbit coupling": 1.123}, "HSE06_valleys_above_conduction_edge_eV": {"Δ": [-0.0, -0.0, 0.0], "X": [0.15, 0.15, 0.15], "L": [1.1, 1.1, 1.1, 1.1], "Γ": [2.18]}, "r2SCAN_splitting_of_top_two_valence_bands_eV": 0.0, "structure_before_relaxing": {"cell_A": [[3.841, 0.0, 0.0], [0.0, 5.432, 0.0], [0.0, 0.0, 3.841]], "symbols": ["Si", "Si", "Si", "Si"], "positions_A": [[0.0, 0.0, 0.96], [0.0, 1.358, 2.881], [1.92, 2.716, 2.881], [1.92, 4.074, 0.96]]}, "structure_after_relaxing": {"cell_A": [[3.841, 0.0, 0.0], [0.0, 5.432, 0.0], [0.0, 0.0, 3.841]], "symbols": ["Si", "Si", "Si", "Si"], "positions_A": [[0.0, 0.0, 0.96], [0.0, 1.358, 2.881], [1.92, 2.716, 2.881], [1.92, 4.074, 0.96]]}}, "superlattice_before_relaxing": {"cell_A": [[7.682, 0.0, 0.0], [0.0, 10.864, 0.0], [0.0, 0.0, 30.903]], "symbols": ["Si", "Si", "Si", "Si", "Si", "Si", "Si", "Si", "Si", "Si", "Si", "Si", "Si", "Si", "Si", "Ge", "Si", "Si", "Ge", "Si", "Ge", "Si", "Si", "Si", "Si", "Si", "Ge", "Si", "Ge", "Ge", "Ge", "Si", "Si", "Si", "Si", "Si", "Si", "Si", "Si", "Si", "Si", "Si", "Si", "Si", "Si", "Si", "Si", "Ge", "Si", "Si", "Ge", "Si", "Ge", "Si", "Si", "Si", "Si", "Si", "Ge", "Si", "Ge", "Ge", "Ge", "Si", "Si", "Si", "Si", "Si", "Si", "Si", "Si", "Si", "Si", "Si", "Si", "Si", "Si", "Si", "Si", "Si", "Si", "Si", "Si", "Si", "Si", "Si", "Si", "Si", "Si", "Si", "Si", "Si", "Si", "Si", "Si", "Si", "Si", "Si", "Si", "Si", "Si", "Si", "Si", "Si", "Si", "Si", "Si", "Si", "Si", "Si", "Si", "Si", "Si", "Si", "Si", "Si", "Si", "Si", "Si", "Si", "Si", "Si", "Si", "Si", "Si", "Si", "Si", "Si"], "positions_A": [[0.009, 0.015, 0.972], [0.023, 1.339, 2.907], [1.909, 2.714, 2.908], [1.913, 4.059, 0.975], [7.67, 0.033, 4.855], [0.0, 1.359, 6.805], [1.913, 2.72, 6.805], [1.894, 4.035, 4.854], [0.007, 5.426, 0.969], [0.019, 6.756, 2.906], [1.913, 8.129, 2.881], [1.912, 9.506, 0.971], [0.012, 5.43, 4.859], [0.025, 6.761, 6.806], [1.89, 8.151, 6.829], [1.891, 9.477, 4.855], [3.83, 0.01, 0.968], [3.817, 1.364, 2.887], [5.771, 2.721, 2.904], [5.77, 4.089, 0.951], [3.854, 0.03, 4.86], [3.839, 1.384, 6.826], [5.768, 2.726, 6.809], [5.789, 4.066, 4.876], [3.836, 5.406, 0.992], [3.822, 6.781, 2.886], [5.769, 8.154, 2.906], [5.768, 9.553, 0.975], [3.832, 5.411, 4.833], [3.818, 6.787, 6.827], [5.796, 8.176, 6.805], [5.788, 9.528, 4.851], [0.009, 0.015, 8.741], [0.023, 1.339, 10.676], [1.909, 2.714, 10.677], [1.913, 4.059, 8.744], [7.67, 0.033, 12.624], [0.0, 1.359, 14.575], [1.913, 2.72, 14.575], [1.894, 4.035, 12.623], [0.007, 5.426, 8.738], [0.019, 6.756, 10.676], [1.913, 8.129, 10.651], [1.912, 9.506, 8.74], [0.012, 5.43, 12.628], [0.025, 6.761, 14.576], [1.89, 8.151, 14.598], [1.891, 9.477, 12.624], [3.83, 0.01, 8.737], [3.817, 1.364, 10.657], [5.771, 2.721, 10.673], [5.77, 4.089, 8.721], [3.854, 0.03, 12.629], [3.839, 1.384, 14.595], [5.768, 2.726, 14.578], [5.789, 4.066, 12.646], [3.836, 5.406, 8.761], [3.822, 6.781, 10.655], [5.769, 8.154, 10.675], [5.768, 9.553, 8.745], [3.832, 5.411, 12.603], [3.818, 6.787, 14.596], [5.796, 8.176, 14.574], [5.788, 9.528, 12.62], [0.0, 0.0, 16.499], [0.0, 1.358, 18.42], [1.92, 2.716, 18.42], [1.92, 4.074, 16.499], [0.0, 0.0, 20.34], [0.0, 1.358, 22.261], [1.92, 2.716, 22.261], [1.92, 4.074, 20.34], [0.0, 0.0, 24.181], [0.0, 1.358, 26.102], [1.92, 2.716, 26.102], [1.92, 4.074, 24.181], [0.0, 0.0, 28.022], [0.0, 1.358, 29.943], [1.92, 2.716, 29.943], [1.92, 4.074, 28.022], [0.0, 5.432, 16.499], [0.0, 6.79, 18.42], [1.92, 8.148, 18.42], [1.92, 9.506, 16.499], [0.0, 5.432, 20.34], [0.0, 6.79, 22.261], [1.92, 8.148, 22.261], [1.92, 9.506, 20.34], [0.0, 5.432, 24.181], [0.0, 6.79, 26.102], [1.92, 8.148, 26.102], [1.92, 9.506, 24.181], [0.0, 5.432, 28.022], [0.0, 6.79, 29.943], [1.92, 8.148, 29.943], [1.92, 9.506, 28.022], [3.841, 0.0, 16.499], [3.841, 1.358, 18.42], [5.762, 2.716, 18.42], [5.762, 4.074, 16.499], [3.841, 0.0, 20.34], [3.841, 1.358, 22.261], [5.762, 2.716, 22.261], [5.762, 4.074, 20.34], [3.841, 0.0, 24.181], [3.841, 1.358, 26.102], [5.762, 2.716, 26.102], [5.762, 4.074, 24.181], [3.841, 0.0, 28.022], [3.841, 1.358, 29.943], [5.762, 2.716, 29.943], [5.762, 4.074, 28.022], [3.841, 5.432, 16.499], [3.841, 6.79, 18.42], [5.762, 8.148, 18.42], [5.762, 9.506, 16.499], [3.841, 5.432, 20.34], [3.841, 6.79, 22.261], [5.762, 8.148, 22.261], [5.762, 9.506, 20.34], [3.841, 5.432, 24.181], [3.841, 6.79, 26.102], [5.762, 8.148, 26.102], [5.762, 9.506, 24.181], [3.841, 5.432, 28.022], [3.841, 6.79, 29.943], [5.762, 8.148, 29.943], [5.762, 9.506, 28.022]]}, "superlattice_after_relaxing": {"cell_A": [[7.682, 0.0, 0.0], [0.0, 10.864, 0.0], [0.0, 0.0, 30.903]], "symbols": ["Si", "Si", "Si", "Si", "Si", "Si", "Si", "Si", "Si", "Si", "Si", "Si", "Si", "Si", "Si", "Ge", "Si", "Si", "Ge", "Si", "Ge", "Si", "Si", "Si", "Si", "Si", "Ge", "Si", "Ge", "Ge", "Ge", "Si", "Si", "Si", "Si", "Si", "Si", "Si", "Si", "Si", "Si", "Si", "Si", "Si", "Si", "Si", "Si", "Ge", "Si", "Si", "Ge", "Si", "Ge", "Si", "Si", "Si", "Si", "Si", "Ge", "Si", "Ge", "Ge", "Ge", "Si", "Si", "Si", "Si", "Si", "Si", "Si", "Si", "Si", "Si", "Si", "Si", "Si", "Si", "Si", "Si", "Si", "Si", "Si", "Si", "Si", "Si", "Si", "Si", "Si", "Si", "Si", "Si", "Si", "Si", "Si", "Si", "Si", "Si", "Si", "Si", "Si", "Si", "Si", "Si", "Si", "Si", "Si", "Si", "Si", "Si", "Si", "Si", "Si", "Si", "Si", "Si", "Si", "Si", "Si", "Si", "Si", "Si", "Si", "Si", "Si", "Si", "Si", "Si", "Si"], "positions_A": [[0.007, -0.004, 0.962], [0.02, 1.333, 2.892], [1.909, 2.714, 2.895], [1.918, 4.069, 0.968], [7.669, 0.036, 4.848], [-0.001, 1.358, 6.801], [1.913, 2.716, 6.801], [1.892, 4.026, 4.847], [0.006, 5.432, 0.961], [0.019, 6.749, 2.905], [1.911, 8.125, 2.876], [1.918, 9.495, 0.963], [0.012, 5.425, 4.857], [0.025, 6.758, 6.801], [1.889, 8.15, 6.823], [1.889, 9.477, 4.847], [3.833, -0.0, 0.966], [3.818, 1.364, 2.877], [5.771, 2.724, 2.893], [5.763, 4.097, 0.94], [3.854, 0.031, 4.852], [3.84, 1.382, 6.821], [5.767, 2.723, 6.805], [5.79, 4.061, 4.872], [3.835, 5.434, 0.952], [3.821, 6.78, 2.871], [5.77, 8.15, 2.895], [5.762, 9.524, 0.942], [3.83, 5.404, 4.819], [3.816, 6.783, 6.816], [5.797, 8.174, 6.795], [5.789, 9.529, 4.839], [0.009, 0.012, 8.735], [0.023, 1.336, 10.67], [1.909, 2.711, 10.67], [1.912, 4.057, 8.738], [7.67, 0.031, 12.618], [-0.003, 1.355, 14.568], [1.912, 2.718, 14.571], [1.893, 4.028, 12.617], [0.007, 5.424, 8.733], [0.02, 6.753, 10.669], [1.912, 8.127, 10.646], [1.912, 9.504, 8.735], [0.014, 5.428, 12.621], [0.024, 6.752, 14.57], [1.887, 8.148, 14.603], [1.89, 9.471, 12.624], [3.83, 0.007, 8.732], [3.816, 1.36, 10.651], [5.771, 2.718, 10.671], [5.769, 4.087, 8.717], [3.852, 0.028, 12.626], [3.843, 1.385, 14.591], [5.77, 2.727, 14.577], [5.79, 4.066, 12.644], [3.835, 5.403, 8.754], [3.82, 6.778, 10.65], [5.768, 8.151, 10.672], [5.768, 9.549, 8.739], [3.829, 5.409, 12.602], [3.82, 6.783, 14.601], [5.8, 8.173, 14.576], [5.788, 9.526, 12.62], [0.002, 0.019, 16.508], [0.003, 1.364, 18.434], [1.921, 2.716, 18.431], [1.915, 4.063, 16.506], [0.001, -0.002, 20.347], [0.001, 1.36, 22.265], [1.92, 2.719, 22.265], [1.922, 4.081, 20.346], [0.001, 0.003, 24.187], [0.0, 1.361, 26.108], [1.92, 2.719, 26.108], [1.921, 4.076, 24.187], [-0.001, 0.004, 28.028], [0.003, 1.362, 29.95], [1.922, 2.718, 29.947], [1.921, 4.079, 28.029], [0.002, 5.425, 16.507], [0.001, 6.796, 18.42], [1.922, 8.152, 18.424], [1.914, 9.518, 16.507], [0.0, 5.437, 20.342], [0.0, 6.792, 22.266], [1.921, 8.149, 22.268], [1.922, 9.506, 20.347], [0.001, 5.434, 24.187], [0.0, 6.792, 26.108], [1.921, 8.15, 26.106], [1.921, 9.509, 24.186], [-0.001, 5.435, 28.03], [0.002, 6.798, 29.949], [1.922, 8.152, 29.939], [1.921, 9.512, 28.023], [3.838, 0.011, 16.501], [3.839, 1.359, 18.428], [5.763, 2.713, 18.43], [5.769, 4.067, 16.51], [3.841, -0.0, 20.347], [3.841, 1.361, 22.265], [5.763, 2.719, 22.264], [5.761, 4.079, 20.345], [3.841, 0.003, 24.186], [3.841, 1.362, 26.106], [5.762, 2.719, 26.104], [5.762, 4.076, 24.185], [3.842, 0.003, 28.025], [3.838, 1.358, 29.948], [5.76, 2.715, 29.944], [5.762, 4.074, 28.024], [3.841, 5.403, 16.539], [3.841, 6.791, 18.433], [5.761, 8.151, 18.43], [5.768, 9.535, 16.532], [3.842, 5.438, 20.354], [3.842, 6.793, 22.273], [5.762, 8.15, 22.271], [5.761, 9.505, 20.351], [3.841, 5.433, 24.189], [3.842, 6.793, 26.106], [5.762, 8.151, 26.104], [5.762, 9.51, 24.187], [3.843, 5.434, 28.024], [3.839, 6.794, 29.94], [5.76, 8.151, 29.941], [5.762, 9.509, 28.023]]}, "run_times": ["r²SCAN+rVV10 relaxation of a strained layer in VASP, 2 runs (4 to 32 atoms): 40 to 757 s each on 16 vCPUs (AMD EPYC, Intel Xeon).", "r²SCAN and HSE06 levels of a strained layer in VASP, 2 runs (4 to 32 atoms): 31 to 749 s each on 16 vCPUs (Intel Xeon).", "r²SCAN levels of a strained layer, without and with spin–orbit coupling, in VASP, 2 runs (4 to 32 atoms): 21 to 397 s each on 16 vCPUs (AMD EPYC, Intel Xeon).", "r²SCAN relaxation of the superlattice in VASP (128 atoms): 544 s on 60 vCPUs (AMD EPYC)."]}